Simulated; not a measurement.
{"formula": "Y4AsSe3", "space_group": "Cmmm", "property": "Bader charges", "method": {"name": "r²SCAN, with Bader's analysis of the density", "program": "our DFT code", "known_error": "In our tests on over 100 crystals, our DFT code's and VASP's mean charges of an element differed by 0.01 e in the median, and by about 0.3 e at most, in perchlorates, where our DFT code's match a calculation with all the electrons."}, "notes": ["Sites are numbered by element in the order of the structure's list, and are given only where an element's atoms differ by 0.05 e or more.", "A Bader charge is not an oxidation state: in a salt it's usually smaller, and in an alloy it also counts how the atoms share the space.", "Our own script averages the atoms' charges, and gives any maximum of the density on a bond between two like atoms of a non-metal or metalloid to those atoms.", "Electrons between the atoms, as in an electride, count as an atom's unless the density has a maximum there."], "caution": "The crystal's structure or ground state is in some doubt; see the notes after the results.", "structure": {"cell": {"a": 8.196, "b": 11.566, "c": 4.08}, "sites": [["Y", "4g", 0.262, 0, 0], ["Y", "4j", 0, 0.2569, 0.5], ["As", "2c", 0.5, 0, 0.5], ["Se", "2d", 0, 0, 0.5], ["Se", "4e", 0.25, 0.25, 0]], "relaxed_in": "r²SCAN", "starting_structure": "a calculated one from the Alexandria database"}, "values": {"mean_charges_e": {"Y": 1.73, "As": -2.08, "Se": -1.61}, "charges_of_unlike_sites_e": {"Se1": -1.56, "Se2": -1.63}, "mean_basin_volumes_Å3": {"Y": 16.1, "As": 32.8, "Se": 32.1}}, "ground_state": {"method": "r²SCAN", "program": "our DFT code", "energy_above_hull_meV_per_atom": 0, "magnetic_order": "none"}, "notes_on_the_results": {"notes": ["The remaining notes are on the crystal's structure and ground state.", "Learned potentials relaxed some other structures of this formula and put them higher, and DFT didn't calculate them, so one may still be lower."]}, "run_times": {"this_property": ["Our DFT code, r²SCAN single point with Bader charges (8 atoms, 432 k-points): 26 s on 4 vCPUs (AMD EPYC)."]}}